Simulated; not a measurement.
{"formula": "Mn2Pu3N6", "space_group": "I4/mmm", "property": "magnetic ground state among collinear orders", "method": {"name": "r²SCAN", "program": "dft", "known_error": "On compounds of Ce, Yb and the actinides in our tests, it told rightly whether a magnet has a net moment or is an antiferromagnet in 29 of 41, and gave moments to 30 of 43 that have no magnetic order."}, "notes": ["The moments are spins alone, and a site's is that within a sphere whose radius is about 0.4 of its atom's shortest bond.", "A label such as Pu1 counts that element's sites, in the structure's order.", "The values with spin–orbit coupling rest on a further run, with no atom moved and the spins started along c. All the others leave it out. A small change in an actinide's spin doesn't show that the coupling matters little.", "Moments that are too large can reverse the polarisation's sign, as they do in iron.", "A partly filled 5f shell has several states in r²SCAN, and a calculation can end in one that is up to 0.1 eV per atom above the lowest, with another gap and another ranking of the magnetic orders. In our tests, r²SCAN's volumes for metals with moments on plutonium ran from 6% too small to 10% too large.", "The moments on plutonium are the spins alone, without the orbital moment, which opposes the spin and is usually as large or larger. The real moments on plutonium, and their order, may be quite different, and in many such metals they vanish. With five 5f electrons plutonium's real moment is about 1 μB at most, and with six it is zero, so a larger spin here doesn't mean a larger real moment.", "The fillings of the 5f orbitals in these states weren't compared, so some of the difference between them may not be a coupling of the spins.", "In our tests r²SCAN made most magnetic metals' net moments too large, a few by over half. A weak moment can be several times too large, and even a large one may not be real.", "DFT can miss strong correlation in the 5f bands of plutonium, so the real states at the Fermi level may be quite different."], "caution": "Some of these results are doubtful; see the notes after them.", "structure": {"cell": {"a": 3.763, "c": 18.786}, "sites": [["Mn", "4e", 0, 0, 0.3989], ["Pu", "2a", 0, 0, 0], ["Pu", "4e", 0, 0, 0.1787], ["N", "4e", 0, 0, 0.3001], ["N", "8g", 0, 0.5, 0.0839]], "relaxed_in": "r²SCAN", "starting_structure": "a calculated one from the Alexandria database"}, "values": {"magnetic_order": "ferrimagnetic", "kind_of_order_is_decided_in_this_method": true, "net_moment_μB_per_formula_unit": 1.13, "magnetisation_T": 0.099, "site_moments_μB": {"Mn": 2.23, "Pu1": 4.02, "Pu2": -3.93, "N1": 0.16, "N2": 0.03}, "spin_polarisation_at_fermi_level_percent": -76, "with_spin_orbit": {"sizes_of_spin_moments_μB": {"Mn": 2.22, "Pu": 3.76, "N": {"from": 0.03, "to": 0.15}}, "net_spin_moment_μB_per_formula_unit": 1.29}, "without_it_on_the_same_k_points": {"sizes_of_spin_moments_μB": {"Mn": 2.23, "Pu": 3.96, "N": {"from": 0.03, "to": 0.16}}, "net_spin_moment_μB_per_formula_unit": 1.11}, "list_of_orders": [{"order": "the ground state's order (spins opposed in all of the Mn–Pu2 pairs at 3.08 Å, none of the Mn–Pu1 pairs at 3.26 Å, none of the Pu2–Pu2 pairs at 3.76 Å, none of the Mn–Mn pairs at 3.79 Å, all of the Mn–Pu2 pairs at 4.16 Å and all of the Pu1–Pu2 pairs at 5.07 Å)", "energy_meV_per_magnetic_atom": -51}, {"order": "spins opposed in all of the Mn–Pu2 pairs at 3.08 Å, none of the Mn–Pu1 pairs at 3.26 Å, all of the Pu2–Pu2 pairs at 3.76 Å, none of the Mn–Mn pairs at 3.79 Å, none of the Mn–Pu2 pairs at 4.16 Å and all of the Pu1–Pu2 pairs at 5.07 Å", "energy_meV_per_magnetic_atom": -36}, {"order": "spins opposed in half of the Mn–Pu2 pairs at 3.08 Å, half of the Mn–Pu1 pairs at 3.26 Å, half of the Pu2–Pu2 pairs at 3.76 Å, all of the Mn–Mn pairs at 3.79 Å, none of the Mn–Pu2 pairs at 4.16 Å and all of the Pu1–Pu2 pairs at 5.07 Å", "energy_meV_per_magnetic_atom": -24}, {"order": "parallel spins", "energy_meV_per_magnetic_atom": 0}, {"order": "Mn opposed to Pu (spins opposed in all of the Mn–Pu2 pairs at 3.08 Å, all of the Mn–Pu1 pairs at 3.26 Å, none of the Pu2–Pu2 pairs at 3.76 Å, none of the Mn–Mn pairs at 3.79 Å, all of the Mn–Pu2 pairs at 4.16 Å and none of the Pu1–Pu2 pairs at 5.07 Å)", "energy_meV_per_magnetic_atom": 37}]}, "ground_state": {"method": "r²SCAN", "program": "dft", "energy_above_hull_meV_per_atom": 0}, "notes_on_the_results": {"notes": ["By their coarse meshes of k-points, the list's energies can be several meV off.", "The polarisation is averaged over about 0.1 eV, and is negative since it favours the minority spin.", "Spins are opposed in all of the Mn–Pu2 pairs at 3.03 Å and in none of the Mn–Pu1 pairs at 3.27 Å. The pairs that N bridges at over 140° are Mn–N–Mn at 3.76 Å (161°), all parallel; Mn–N–Pu at 4.14 Å (180°), all opposed; and Pu–N–Pu at 5.04 Å (177°) and 5.32 Å (163°), 2/3 opposed.", "This is the lowest state found from 29 collinear starts. The list's distances and energies, per Mn or Pu atom, are from rougher runs with fewer k-points, on the structure relaxed from parallel spins. With the two compared states relaxed and with the full k-points, this state lies 62 meV per Mn or Pu atom below parallel spins. The list leaves out further states, from −22 up."]}}